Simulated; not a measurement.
{"guest": "Cl", "face": "TaSi₂(10-12)", "about": "Cl in place of Si, from the face inwards. That bears on whether it gathers at the face of a growing film of TaSi2, or is buried in it. The face was cut from the crystal with a = 4.80, c = 6.59 Å, with Si outermost.", "method": "Plane-wave PAW DFT in VASP 6.6.1, with its usual datasets at 450 eV. rev-vdW-DF2 made the structures, from the proposals of the learned potential PET-MAD. RPBE, BEEF-vdW and r²SCAN+rVV10 are single points on those, with all lengths scaled to each one's own lattice. The face is an ideal one, in a small cell with no other defect, and energies are electronic unless they say otherwise. The slab is Ta24Si52, 10.2 Å thick with its lowest 24 atoms held, in a cell of 1.02 nm² by 23.9 Å. Its k-mesh is 2×2 shifted for structures and 4×3 shifted for energies, which are extrapolated from a Gaussian smearing of 0.2 eV, and have a dipole correction. The slab's runs have no spin, and each state was tested for a magnet from one start in rev-vdW-DF2. As the clean slab relaxed, an atom moved by 0.37 Å from the ideal cut. Against rev-vdW-DF2's, lengths are +0.6% in RPBE, +0.0% in BEEF-vdW, -0.5% in r²SCAN+rVV10. The guest is counted from HCl less ½ H2, in the gas, and the atom that it replaces from solid Si, which needn't be in equilibrium with this compound.", "search": "One Si atom was replaced in each of 4 of its planes. At each site, PET-MAD relaxed 32 starts up to 1.5 Å off the site, and DFT the lowest one or two that stayed within 2.4 Å of it and left the other atoms on theirs. Any structure in which whole planes of the film had slid was set aside, even if lower, since these values are for the unfaulted film. The guest may be lower between the atoms, on top of the face, or where a neighbour has filled the site, none of which is sought here, and nor is any barrier.", "known_errors": ["Our check against measurements, mostly quoted ones, had only lone atoms in pure metals, with no halogen and only two on a lattice site. It added the interstitials' zero-point energies. For the deepest H's energy against the enthalpy of solution in the bulk, in 14 cases (H), rev-vdW-DF2 was off by a mean 0.11 eV (24% of their mean size), and by 21% in the changes between them, which met our mark. The first figure is 42% in RPBE, 52% in BEEF-vdW and 23% in r²SCAN+rVV10. For the face's state against the deepest, beside the enthalpy of segregation, in 15 cases (C, S, Si and H), rev-vdW-DF2 was off by a mean 0.29 eV (23% of their mean size), and by 56% in the changes between them, which missed our mark. The first figure is 25% in RPBE, 25% in BEEF-vdW and 30% in r²SCAN+rVV10. Those on a lattice site were off by 0.70 eV (50%) and 0.75 eV (79%), against measurements that we had marked beforehand as weak.", "In random samples, the differences between a case's states and tops moved by a mean 0.01 eV (1% of their mean size) and at most 0.10 eV, in 174 cases, with two more k-points each way in rev-vdW-DF2. Lone atoms' formation energies then moved by a mean 0.01 eV (1% of their mean size) and at most 0.14 eV, in 171 cases. The Bader charges' grid wasn't tested.", "Our DFT code, a second code with its own datasets, differed on the energies between states and tops by a mean 0.02 eV (1% of their mean size) and at most 0.14 eV, in 122 cases, and in r²SCAN+rVV10 by a mean 0.02 eV (1% of their mean size) and at most 0.15 eV, in 122 cases. It didn't repeat the formation energies.", "On lattice sites, a larger slab moved those differences in rev-vdW-DF2 by a mean 0.11 eV (13% of their mean size) and at most 0.53 eV, in 18 cases, and the formation energies by a mean 0.09 eV (5% of their mean size) and at most 0.59 eV, in 20 cases.", "Between the atoms, a larger slab moved those differences in rev-vdW-DF2 by a mean 0.08 eV (4% of their mean size) and at most 0.37 eV, in 9 cases, and the formation energies by a mean 0.05 eV (4% of their mean size) and at most 0.20 eV, in 9 cases.", "With three times the starts, on the same potential, 1 of 119 states and 1 of 15 tops were new or over 0.05 eV lower."], "sites": [{"site_under_the_outermost_atoms_Å": 0.0, "the_guest_lies": "beside or over the vacancy, rather than in it", "formation_energy_eV": {"rev-vdW-DF2": -0.85, "RPBE": -0.42, "BEEF-vdW": -0.72, "r²SCAN+rVV10": -0.87, "range": "0.45 eV, 63% of their mean size", "signs": "agree"}, "energy_over_that_at_4.2_Å_eV": {"rev-vdW-DF2": -3.97, "RPBE": -4.34, "BEEF-vdW": -4.35, "r²SCAN+rVV10": -4.34, "range": "0.38 eV, 9% of their mean size", "signs": "agree"}, "in_rev-vdW-DF2": {"move_off_the_site_Å": 1.67, "height_over_the_clean_face's_outermost_atoms_Å": 0.86, "nearest_neighbours_Å": {"Ta": [2.5, 2.51]}, "bader_charge_e": -0.62, "largest_move_of_a_film_atom_Å": 0.16, "it_and_its_neighbours_Å": "Cl 0.00 0.00 0.86; Ta 1.18 1.49 -0.77; Ta -0.10 -1.49 -1.15"}}, {"site_under_the_outermost_atoms_Å": 0.4, "the_guest_lies": "beside or over the vacancy, rather than in it", "formation_energy_eV": {"rev-vdW-DF2": -1.09, "RPBE": -0.61, "BEEF-vdW": -0.92, "r²SCAN+rVV10": -1.13, "range": "0.52 eV, 55% of their mean size", "signs": "agree"}, "energy_over_that_at_4.2_Å_eV": {"rev-vdW-DF2": -4.2, "RPBE": -4.53, "BEEF-vdW": -4.56, "r²SCAN+rVV10": -4.61, "range": "0.41 eV, 9% of their mean size", "signs": "agree"}, "in_rev-vdW-DF2": {"move_off_the_site_Å": 1.58, "height_over_the_clean_face's_outermost_atoms_Å": 0.41, "nearest_neighbours_Å": {"Ta": [2.48, 2.55]}, "bader_charge_e": -0.62, "largest_move_of_a_film_atom_Å": 0.15, "it_and_its_neighbours_Å": "Cl 0.00 0.00 0.41; Ta -1.20 1.45 -1.21; Ta 0.00 -1.62 -1.56"}}, {"site_under_the_outermost_atoms_Å": 1.9, "the_guest_lies": "beside or over the vacancy, rather than in it", "formation_energy_eV": {"rev-vdW-DF2": 1.73, "RPBE": 2.32, "BEEF-vdW": 2.04, "r²SCAN+rVV10": 1.89, "range": "0.59 eV, 30% of their mean size", "signs": "agree"}, "energy_over_that_at_4.2_Å_eV": {"rev-vdW-DF2": -1.39, "RPBE": -1.6, "BEEF-vdW": -1.59, "r²SCAN+rVV10": -1.59, "range": "0.21 eV, 14% of their mean size", "signs": "agree"}, "in_rev-vdW-DF2": {"move_off_the_site_Å": 1.47, "height_over_the_clean_face's_outermost_atoms_Å": -0.45, "nearest_neighbours_Å": {"Ta": [2.48, 2.54, 2.73], "Si": [2.83, 2.88]}, "bader_charge_e": -0.72, "largest_move_of_a_film_atom_Å": 1.32, "it_and_its_neighbours_Å": "Cl 0.00 0.00 -0.45; Ta -1.04 2.23 -0.77; Ta -2.32 -0.68 -1.24; Ta 2.52 -0.72 -1.22; Si 1.45 2.24 0.47; Si 1.13 -2.62 -0.11"}}, {"site_under_the_outermost_atoms_Å": 4.2, "the_guest_lies": "in the site", "formation_energy_eV": {"rev-vdW-DF2": 3.12, "RPBE": 3.92, "BEEF-vdW": 3.63, "r²SCAN+rVV10": 3.48, "range": "0.80 eV, 23% of their mean size", "signs": "agree"}, "in_rev-vdW-DF2": {"move_off_the_site_Å": 0.08, "height_over_the_clean_face's_outermost_atoms_Å": -4.16, "nearest_neighbours_Å": {"Ta": [2.5, 2.62, 2.65, 2.72, 3.0], "Si": [2.73, 2.74, 2.78, 2.91, 2.94]}, "bader_charge_e": -0.76, "largest_move_of_a_film_atom_Å": 0.23, "it_and_its_neighbours_Å": "Cl 0.00 0.00 -4.16; Ta -0.16 0.23 -1.68; Ta 2.21 -1.11 -3.32; Ta -1.33 -0.88 -6.27; Ta -0.13 2.12 -5.87; Si 1.16 -2.03 -5.57; Si 2.35 1.10 -5.05; Si -0.07 2.61 -3.22; Si -0.26 -2.28 -2.38; Si -2.63 1.02 -4.99; Ta -2.62 -1.16 -3.27"}}], "doubts": ["Some of these results are doubtful; see the notes after them."], "notes_on_the_results": {"doubts": ["The state at 1.9 Å has one of the film's atoms 1.3 Å off its site, so its energy includes that rearrangement.", "The state at 1.9 Å isn't the lowest that was found. A structure with one of the film's atoms moved by over 1.5 Å lies 0.19 eV lower, in rev-vdW-DF2 on the structures' mesh, and such structures weren't sought for themselves."]}, "run_times": ["rev-vdW-DF2 single points on a crystal at several volumes in VASP, 2 runs (2 to 9 atoms): 395 to 716 s each on 16 vCPUs (AMD EPYC).", "RPBE single points on a crystal at several volumes in VASP, 2 runs (2 to 9 atoms): 23 to 119 s each on 16 vCPUs (AMD EPYC).", "BEEF-vdW single points on a crystal at several volumes in VASP, 2 runs (2 to 9 atoms): 395 to 758 s each on 16 vCPUs (AMD EPYC).", "r²SCAN+rVV10 single points on a crystal at several volumes in VASP, 2 runs (2 to 9 atoms): 367 to 454 s each on 16 vCPUs (AMD EPYC).", "a search with the learned potential PET-MAD, 5 runs (76 atoms): 45 to 96 s each on 16 vCPUs (AMD EPYC, Intel Xeon).", "rev-vdW-DF2 relaxation of a slab in VASP, with the learned potential PET-MAD choosing the steps, 8 runs (76 atoms): 344 to 821 s each on 16 vCPUs (AMD EPYC, Intel Xeon).", "rev-vdW-DF2 single point on a slab in VASP, with Bader's charges by critic2, 5 runs (76 atoms): 483 to 813 s each on 16 vCPUs (AMD EPYC, Intel Xeon).", "RPBE, BEEF-vdW and r²SCAN+rVV10 single points on a slab in VASP, 5 runs (76 atoms): 1,679 to 3,766 s each on 16 vCPUs (AMD EPYC, Intel Xeon).", "rev-vdW-DF2 test for spin in VASP, 5 runs (76 atoms): 762 to 1,071 s each on 16 vCPUs (AMD EPYC, Intel Xeon).", "rev-vdW-DF2 relaxation of a molecule, and its single points in four functionals, in VASP, 2 runs (2 atoms): 132 to 182 s each on 16 vCPUs (AMD EPYC)."]}